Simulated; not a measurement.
{"formula": "Ca5N2S2", "space_group": "C2/m", "property": "elastic stiffness", "method": {"name": "r²SCAN, from the stresses under strains of about 1% with the atoms relaxed, at 0 K", "program": "dft", "known_error": "In our tests of r²SCAN on semiconductors and insulators without moments, the bulk modulus was typically 6% from the measured one (167 crystals), and the shear modulus 4%, mostly too high (57)."}, "notes": ["The constants are the independent ones, in Voigt's notation, with x along a and y in the plane of a and b.", "The first three moduli are a polycrystal's, as Hill's means of Reuss's and Voigt's bounds, and they give the sound speeds and the Debye temperature. The hydrostatic bulk modulus is a single crystal's, in the limit of zero pressure. The minimum conductivity is Cahill's estimate of what vibrations alone would carry in the same solid fully disordered, at high temperature, and isn't the crystal's.", "An elastically stable crystal can still have unstable vibrations.", "The remaining notes are on the crystal's structure and ground state.", "The gap in r²SCAN is typically 20 to 30% too narrow, by our tests."], "structure": {"cell": {"a": 13.064, "b": 4.607, "c": 7.53, "beta": 124.93}, "sites": [["Ca", "2a", 0, 0, 0], ["Ca", "4i", 0.1191, 0, 0.7338], ["Ca", "4i", 0.3518, 0, 0.6208], ["N", "4i", 0.1126, 0, 0.4173], ["S", "4i", 0.3768, 0, 0.0327]], "relaxed_in": "r²SCAN", "starting_structure": "a calculated one from the Alexandria database"}, "values": {"bulk_modulus_GPa": 65.4, "shear_modulus_GPa": 35.0, "young_modulus_GPa": 89.1, "poisson_ratio": 0.27, "elastically_stable": true, "elastic_constants_GPa": {"C11": 112, "C12": 49.2, "C13": 33.7, "C22": 116, "C23": 61.3, "C33": 88.3, "C44": 46.9, "C55": 43.8, "C66": 43.7, "C15": -3.8, "C25": -4.6, "C35": 15.1, "C46": 7.6}, "density_g_per_cm3": 2.61, "hydrostatic_bulk_modulus_GPa": 63.7, "bulk_modulus_bounds_GPa": [63.7, 67.1], "shear_modulus_bounds_GPa": [31.7, 38.3], "universal_anisotropy_index": 1.1, "bulk_over_shear_modulus": 1.87, "young_moduli_along_x_y_z_GPa": [89.2, 62.5, 48.0], "linear_compressibilities_along_x_y_z_per_TPa": [5.59, 1.75, 8.35], "longitudinal_sound_speed_km_per_s": 6.55, "transverse_sound_speed_km_per_s": 3.66, "mean_sound_speed_km_per_s": 4.07, "debye_temperature_K": 442, "minimum_lattice_thermal_conductivity_W_per_m_K": 1.0}, "ground_state": {"method": "r²SCAN", "program": "dft", "energy_above_hull_meV_per_atom": 63, "magnetic_order": "none"}, "run_times": {"this_property": ["r²SCAN relaxation in a fixed cell for the elastic constants, 8 runs (9 atoms, 108 k-points): from 6 s to 13 s (both of those: 4 steps) on 16 vCPUs (AMD EPYC), summing to 74 s."]}}